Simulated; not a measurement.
{"formula": "Hf6NiGa2", "space_group": "P-62m", "property": "orbital make-up of the electronic states", "method": {"name": "r²SCAN, with Löwdin's projections of the states", "program": "our DFT code", "known_error": "In our tests on 61 crystals, our DFT code and VASP agreed within 0.05 eV on a centre and 1 point on a share nine times in ten, but another choice of orbitals often changes a share by 10 to 60% of itself, and typically moves a centre by 0.1 eV, or by 0.3 for an early metal's d and 0.7 for a metal's p."}, "notes": ["Our DFT code projects the states on free atoms' orbitals, made orthogonal by Löwdin's method, and our own script averages over energy, so counts and shares are approximate.", "A shell's centre is the mean energy of the middle 80% of its filled states, over all its element's atoms, and its marks are the means around their 10% and 90% points. Its count includes its share of the bonds, so a formally empty shell has one too.", "Energies are from the Fermi level, and states are counted down to −12 eV, or −17 for Hf 5d, Ga 4s and Ga 4p. A shell may have gaps between its marks, so its centre is a mean and needn't be a level. Weight in a distant band can pull a mark far out, and the centre too.", "Densities of states are of both spins, and are converged to about 5%, except beside narrow peaks and in dips. Those at the Fermi level are averaged over about 0.1 eV, so beside a steep edge they take in its tail.", "The rest of the states lies in shells that aren't named, such as most elements' outer s, or in no orbital, as between the atoms. Most metals' empty p shells aren't projected on, so their neighbours' counts and shares take in part of that weight.", "These states are calculated without spin–orbit coupling, which would split Hf 5d."], "values": {"filled_shells": {"Hf 5d": {"electrons_per_atom": 3.0, "centre_eV": -1.66, "lower_mark_eV": -4.4, "upper_mark_eV": -0.2}, "Ni 3d": {"electrons_per_atom": 8.7, "centre_eV": -2.78, "lower_mark_eV": -3.5, "upper_mark_eV": -1.6}, "Ga 4s": {"electrons_per_atom": 1.1, "centre_eV": -6.54, "lower_mark_eV": -8.2, "upper_mark_eV": -2.9}, "Ga 4p": {"electrons_per_atom": 2.5, "centre_eV": -2.33, "lower_mark_eV": -5.2, "upper_mark_eV": -0.6}}, "states_at_the_fermi_level_per_eV_per_atom": 0.86, "mean_states_per_eV_per_atom_in_ranges_from_the_fermi_level": {"−1.5 to 0 eV": 1.01, "−0.3 to 0 eV": 1.2, "0 to 0.3 eV": 0.65, "0 to 1.5 eV": 0.61}, "shares_at_the_fermi_level_percent": {"Hf 5d": 77, "Ga 4p": 6, "Ni 3d": 5, "the rest": 12}, "states_at_the_fermi_level_per_eV_per_atom_of_its_element": {"Hf 5d": 0.99, "Ni 3d": 0.36, "Ga 4s": 0.016, "Ga 4p": 0.25}}, "structure": {"cell": {"a": 7.72, "c": 3.343}, "sites": [["Hf", "3f", 0.4018, 0, 0], ["Hf", "3g", 0.7475, 0, 0.5], ["Ni", "1a", 0, 0, 0], ["Ga", "2d", "1/3", "2/3", 0.5]], "relaxed_in": "r²SCAN", "starting_structure": "a calculated one from the Open Quantum Materials Database"}, "ground_state": {"method": "r²SCAN", "program": "our DFT code", "energy_above_hull_meV_per_atom": 0, "magnetic_order": "none"}, "notes_on_the_results": {"notes": ["Within 1.5 eV of the Fermi level the density of states, per eV and atom and averaged over about 0.1 eV, is highest (1.32) at −0.55 eV. It stays above half of that from −1.83 to +0.13 eV. Within 1.5 eV of the Fermi level it is lowest (0.56) at +1.35 eV."]}, "run_times": {"this_property": ["Our DFT code, r²SCAN single point with density of states (9 atoms, 396 k-points, 2,000-point k-mesh for the density of states): 42 s on 16 vCPUs (AMD EPYC)."]}}